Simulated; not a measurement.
{"formula": "In5S8", "space_group": "F-43m", "property": "surface energy and work function", "of": {"face": "(1 1 1)", "terminations": ["half a plane of In, with 3 S at 1.44 Å beneath it as cut", "half a plane of In, with In at 0.91 Å and 4 S at 1.74 Å beneath it as cut"]}, "method": {"name": "r²SCAN on a slab", "program": "dft", "known_error": "In our r²SCAN tests, work functions were 0.2 eV too low on average and up to 0.7 (37 faces of 16 crystals), and five elements' mean surface energies within 21% of measurement; compounds' are untested."}, "notes": ["The surface stress is rough: in our test on one face of a metal, it went from 0.8 to 1.9 N/m with the mesh and the thickness.", "The cut leaves half of one plane on each side, and a face that ends in a whole plane can have very different values.", "The cut breaks 8.0 In–S (2.50 to 2.68 Å) bonds per nm², for the two new faces together.", "The slab's two sides differ, so its energy and stress are their means, and any pair of numbers is in the order of the terminations.", "The slab is bare and stoichiometric. A learned potential (PET-OMat) chose its cut and starting positions, from which r²SCAN relaxed it, with its middle held. A reconstruction may have been missed, and no other thickness was tried."], "caution": "Some of these results are doubtful; see the notes after them.", "structure": {"cell": {"a": 10.748}, "sites": [["In", "4a", 0, 0, 0], ["In", "16e", 0.3821, 0.3821, 0.3821], ["S", "16e", 0.1341, 0.1341, 0.1341], ["S", "16e", 0.6221, 0.6221, 0.6221]], "relaxed_in": "r²SCAN", "starting_structure": "a calculated one from the Alexandria database", "slab": {"atoms": 52, "thickness_A": 12.4, "surface_cell": {"a": 7.6, "b": 13.16, "gamma": 90.0}}}, "values": {"mean_surface_energy_J_per_m2": 0.2, "work_function_eV": [5.4, 5.85], "mean_tensile_surface_stress_averaged_over_directions_N_per_m": -0.2, "outer_atoms_move_out_from_slab_middle_A": [{"In": -0.41}, {"In": -0.79}]}, "ground_state": {"method": "r²SCAN", "program": "dft", "energy_above_hull_meV_per_atom": 94, "magnetic_order": "ferromagnetic"}, "notes_on_the_results": {"notes": ["Relaxing forms new S–S bonds of 2.07 Å.", "It moves S atoms by up to 2.8 Å, so the values are of a face that has rearranged, and may no longer end as it was cut.", "The slab loses the crystal's weak moments, of up to 0.18 μB, so its energy is counted from the crystal without them. A run can lose moments even where they would lower its energy, so a slab with moments may be lower.", "The slab has a gap of 0.16 eV, at whose middle the Fermi level is taken.", "The atoms of so soft a crystal can stay where the learned potential left them, with forces under the limit, so the outer atoms' moves are unsure.", "Another cut of this face gives 0.3 J/m², as the mean of its two sides.", "The remaining notes are on the crystal's structure and ground state.", "DFT often gives a metal weak moments that the real one lacks, so this one's may not be real."]}, "run_times": {"this_property": ["The learned potential PET-OMat, first guess at the structure, which DFT may not use (13 atoms): 8 s on 4 vCPUs (AMD EPYC).", "The learned potential PET-OMat, screening and relaxations of candidate slabs, 3 runs (at most 96 atoms): from 1.9 min to 2.2 min (both of those: 1 face) on 16 vCPUs (AMD EPYC), summing to 6.2 min.", "r²SCAN relaxation in a fixed cell, 7 runs (spin-polarised, cell with vacuum): from 28 s (26 atoms, 25 k-points, 4 steps) to 12 min (65 atoms, 15 k-points, 8 steps) on 16 vCPUs (Intel Xeon), summing to 39 min.", "r²SCAN single point, 10 runs: from 34 s (26 atoms, 64 k-points, spin-polarised, cell with vacuum) to 16 min (65 atoms, 32 k-points, spin-polarised, cell with vacuum) on 16 vCPUs (Intel Xeon), summing to 35 min.", "r²SCAN single point (13 atoms, 704 k-points): 2.3 min on 4 vCPUs (Intel Xeon).", "r²SCAN single point with band energies, 3 runs (cell with vacuum): from 64 s (26 atoms, 64 k-points, bands at 10 k-points, spin-polarised) to 2.8 min (52 atoms, 40 k-points, bands at 14 k-points) on 16 vCPUs (Intel Xeon), summing to 5.0 min.", "Together these used 23 vCPU-hours.", "These runs were for 4 cuts of its faces together."]}}